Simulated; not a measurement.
{"what": "The least recoil energy that knocks B off a surface, as in sputtering and in the ion step of plasma atomic layer etching", "surface": "a free monolayer of h-BN", "kick": "It's given to the B atom, 50° from the outward normal, towards one azimuth that was drawn at random from those with no atom straight ahead.", "series": "Other records change the material, its ending, the modifier, its coverage, the kicked atoms or the angle.", "method": "Born–Oppenheimer molecular dynamics in plane-wave PAW DFT, with r²SCAN in VASP, a cutoff of 400 eV and no dipole correction. It has Γ alone, Gaussian smearing of 0.08 eV, whose free energy it follows, and the PAW files B and N.", "search": "The kicked atoms are given one common velocity, and the rest start still, at 0 K. Velocity Verlet moves them on VASP's forces, with no thermostat and a time step that keeps each move under about 0.1 Å. As bonds stretch, the electrons are solved again from spin-polarised starts, and a lower state is taken. A trial near the threshold then goes back to about where that state became the lower. The energy that it still gains is added to the outward motion of the kicked atoms and their ligands. A trial ends once the leading atom has turned back, or has come clear, with whatever it carries, by 2.5 Å more than the covalent radii's sum and at least 4 Å, or by 0.8 Å less once it's over the whole slab and pulled by under 0.2 eV/Å. One that does neither in 1.6 ps or 700 steps, or that nears the slab's next image, counts as not leaving. One that is clear counts as leaving if it has energy to spare. That is its kinetic energy along the normal, less the binding that remains and the numerical drift of the total energy, of which a hot molecule, or one with atoms that weren't kicked, is charged only its rise's share. The binding comes from the slab and the fragment calculated apart, each neutral and as it stands. Kicks are tried until one that takes it off and one that doesn't lie within 6%. That assumes that a stronger kick never does less, which can fail where the atom runs into others or can take them with it. Where that seemed likely, a weaker kick was tried too.", "limits": "This is one site and one direction, and counts only the first flight. What leaves is taken to be neutral, and the electrons stay in their lowest state that was found. Their total spin is free to change, which a real flight may be too quick for, and would then cost more. There are no vibrations, which would spread the threshold, and no spin–orbit coupling, which would lower it for a heavy open-shell atom. It isn't the ion energy at which sputtering begins, since an ion passes on only part of its energy, and that has to be turned outwards.", "check_against_measurements": "Three thresholds in r²SCAN were checked against electron-beam damage. A threshold's largest part is the energy to free an atom, which was checked by 24 elements' cohesive energies, without zero-point or spin–orbit terms. In r²SCAN those are a mean of 0.36 eV (6%) off, and the differences between elements 0.51 eV (25%), of which 94% have the right sign. Those differences miss the mark of 20% that was set beforehand. The three thresholds meet theirs, which counts as a pass for a compound's bare sheet, though only one of them is such a sheet.", "slab": "B₇₅N₇₅, over 406 Å². The sheet has the bulk crystal's lattice, and hangs free. Its lattice is r²SCAN+rVV10's, from our DFT code. Its free atoms were relaxed in r²SCAN in VASP, to a largest force of 0.03 eV/Å.", "threshold_in_r²SCAN": {"eV": 19.9, "between_eV": [19.39, 20.46], "found": "as the middle of those two kicks, to within 2.7%", "the_B_leaves_just_above_it_as": "B", "ratio_to_the_frozen_removal_energy": 1.18}, "the_kicked_atoms": {"about": "In r²SCAN, before the kick. Bonds are judged by distance, up to 1.25 times the covalent radii's sum, but none is counted between a compound's cations, and only one for an H on a non-metal. Bader's charges scatter by about 0.1 e between like atoms.", "kicked_mass_Da": 10.8, "depth_of_the_B_under_the_highest_atom_Å": 0.0, "bonds_to_the_rest_Å": {"B–N": [1.44, 1.44, 1.44]}, "in_the_way": "Going straight, a kicked B would pass 1.17 Å from N 145. They're 1.44 Å apart at rest, and their covalent radii sum to 1.55. So it probably has to squeeze past, and the threshold may not be a measure of its bonds alone.", "Bader_charges_e": {"the_kicked_B": 2.22, "mean_of_the_atoms_that_hold_it": {"N": -2.22}}, "the_slab's_gap_on_these_k_points_eV": 5.43}, "frozen_removal_energy": {"about": "The energy to take the kicked atoms far away with every atom frozen, theirs and the slab's, as single points on the r²SCAN structure. The slab and the free atoms are each neutral, and each the lowest that a few starting spins led to. The other methods start from r²SCAN's electronic states, and only rVV10 has long-range dispersion. Nothing relaxes, so it's more than a desorption energy.", "eV": {"r²SCAN": 16.9, "r²SCAN+rVV10": 16.97, "PBEsol": 17.41, "RPBE": 15.95, "HSE06": 17.37}, "the_methods": "agree that it costs energy", "spread_eV": 1.46, "spread_%_of_r²SCAN's": 8.7, "moments_in_r²SCAN_μB": {"free B": 1, "the slab that is left": 1.0}}, "trials_in_r²SCAN": [{"kick_eV": 19.39, "outcome": "the B turned back", "after_fs": 66, "steps_calculated": 55, "highest_rise_Å": 2.69, "gained_by_changes_of_spin_state_eV": 0.01, "drift_of_the_total_energy_%_of_the_kick": -0.2}, {"kick_eV": 20.46, "outcome": "B leaves", "after_fs": 83, "steps_calculated": 79, "highest_rise_Å": 3.52, "kinetic_energy_along_the_normal_eV": 0.08, "binding_that_remains_eV": 0.13, "spare_eV": 0.04, "gained_by_changes_of_spin_state_eV": 0.04, "drift_of_the_total_energy_%_of_the_kick": -0.5}, {"kick_eV": 22.36, "outcome": "B leaves", "after_fs": 42, "steps_calculated": 57, "highest_rise_Å": 3.39, "kinetic_energy_along_the_normal_eV": 1.51, "binding_that_remains_eV": 0.14, "spare_eV": 1.33, "gained_by_changes_of_spin_state_eV": 0.21, "drift_of_the_total_energy_%_of_the_kick": 0.1}, {"kick_eV": 37.27, "outcome": "B leaves", "after_fs": 23, "steps_calculated": 71, "highest_rise_Å": 3.38, "kinetic_energy_along_the_normal_eV": 9.76, "binding_that_remains_eV": 0.16, "spare_eV": 9.61, "gained_by_changes_of_spin_state_eV": 0.05, "drift_of_the_total_energy_%_of_the_kick": 0.0}], "the_slowest_flight_that_left": {"about": "In r²SCAN, after the kick of 20.46 eV. The rise, the kinetic energy and the pull are along the normal, for the centre of mass of the kicked atoms with any ligands that hung on them, less any that have broken away. Their moment is that within the PAW spheres, which hold only part of it.", "columns": ["fs", "rise_Å", "kinetic_energy_eV", "the_cell's_potential_energy_eV", "pull_back_eV_per_Å", "moment_μB"], "rows": [[4.53, 0.54, 7.53, 6.2, 2.23, 0.0], [8.9, 1.02, 5.7, 10.1, 4.79, 0.38], [15.17, 1.55, 3.03, 13.56, 1.19, 0.02], [21.81, 2.01, 2.19, 14.75, 2.31, 0.02], [32.14, 2.54, 0.95, 16.35, 2.16, 0.03], [49.56, 3.02, 0.22, 17.5, 0.47, 0.33], [82.53, 3.52, 0.08, 17.7, 0.16, 0.4]], "hardest_pull_eV_per_Å": 6.27, "at_a_rise_of_Å": 1.36, "as_B_comes_clear": {"angle_from_the_normal_deg": 75, "kinetic_energy_of_its_sideways_motion_eV": 1.01, "kinetic_energy_of_the_slab_eV": 1.58, "largest_move_of_an_atom_of_the_slab_Å": 1.03}}, "least_energy_of_a_particle_that_could_give_the_kick": {"about": "By the kinematics of one elastic head-on collision, from the r²SCAN threshold. They hold only for one direct hit from behind the atom, as by an electron that has crossed a thin foil, and aren't thresholds for a plasma's ions.", "an_ion_eV": {"He": 25.3, "Ne": 21.9, "Ar": 29.7, "Kr": 49.2, "Xe": 70.9}, "an_electron_keV": 90.2}, "tests_of_the_method": {"The frozen removal energy in r²SCAN on a shifted 2×2 mesh": {"eV": 16.9, "difference_eV": 0.0, "difference_%": 0.0}}, "structure": {"about": "In Å, with atoms counted from 0.", "cell": [[18.754, 10.828, 0.0], [-18.754, 10.828, 0.0], [0.0, 0.0, 14.0]], "symbols": ["B", "B", "B", "B", "B", "B", "B", "B", "B", "B", "B", "B", "B", "B", "B", "B", "B", "B", "B", "B", "B", "B", "B", "B", "B", "N", "N", "N", "N", "N", "N", "N", "N", "N", "N", "N", "N", "N", "N", "N", "N", "N", "N", "N", "N", "N", "N", "N", "N", "N", "B", "B", "B", "B", "B", "B", "B", "B", "B", "B", "B", "B", "B", "B", "B", "B", "B", "B", "B", "B", "B", "B", "B", "B", "B", "N", "N", "N", "N", "N", "N", "N", "N", "N", "N", "N", "N", "N", "N", "N", "N", "N", "N", "N", "N", "N", "N", "N", "N", "N", "B", "B", "B", "B", "B", "B", "B", "B", "B", "B", "B", "B", "B", "B", "B", "B", "B", "B", "B", "B", "B", "B", "B", "B", "B", "N", "N", "N", "N", "N", "N", "N", "N", "N", "N", "N", "N", "N", "N", "N", "N", "N", "N", "N", "N", "N", "N", "N", "N", "N"], "positions": [[0.0, 1.444, 2.028], [-1.25, 3.609, 2.017], [-2.5, 5.774, 2.005], [-3.75, 7.94, 2.004], [-5.001, 10.106, 2.016], [-16.253, 12.271, 2.015], [1.25, 3.609, 2.016], [0.0, 5.774, 2.006], [-1.25, 7.94, 2.002], [-2.5, 10.106, 2.006], [-13.753, 12.271, 2.002], [3.751, 3.609, 2.005], [2.501, 5.774, 2.002], [1.25, 7.94, 2.0], [0.0, 10.105, 2.001], [-11.252, 12.271, 2.002], [-12.502, 14.437, 2.0], [5.001, 5.774, 2.0], [3.751, 7.94, 2.002], [2.501, 10.105, 2.004], [-8.752, 12.271, 2.015], [-10.002, 14.437, 2.006], [7.502, 5.774, 2.001], [6.252, 7.94, 2.006], [5.001, 10.106, 2.015], [-17.504, 11.549, 2.024], [0.0, 2.887, 2.026], [-1.25, 5.053, 2.01], [-2.5, 7.218, 2.003], [-3.75, 9.384, 2.009], [-15.003, 11.549, 2.008], [2.501, 2.887, 2.013], [1.251, 5.053, 2.008], [0.0, 7.218, 2.002], [-1.25, 9.384, 2.003], [-12.502, 11.549, 2.001], [-13.752, 13.715, 2.002], [3.751, 5.053, 2.002], [2.501, 7.218, 2.0], [1.25, 9.384, 2.002], [-10.002, 11.549, 2.007], [-11.252, 13.715, 2.002], [6.252, 5.053, 2.0], [5.001, 7.218, 2.002], [3.751, 9.384, 2.007], [-7.502, 11.549, 2.024], [-8.752, 13.715, 2.015], [-10.002, 15.88, 2.004], [7.502, 7.218, 2.004], [6.252, 9.384, 2.014], [-6.251, 12.271, 2.028], [-7.502, 14.436, 2.017], [-8.752, 16.602, 2.005], [8.752, 7.94, 2.004], [7.502, 10.106, 2.016], [-3.751, 12.271, 2.015], [-5.001, 14.437, 2.016], [-6.251, 16.602, 2.006], [11.253, 7.94, 2.002], [10.002, 10.106, 2.006], [-1.25, 12.271, 2.002], [-2.5, 14.437, 2.005], [-3.75, 16.602, 2.002], [-5.001, 18.768, 2.0], [12.503, 10.105, 2.001], [1.25, 12.271, 2.002], [0.0, 14.437, 2.0], [-1.25, 16.602, 2.0], [-2.5, 18.768, 2.002], [15.003, 10.105, 2.004], [3.751, 12.271, 2.015], [2.501, 14.437, 2.006], [1.25, 16.602, 2.001], [0.0, 18.768, 2.006], [-1.25, 20.933, 2.015], [-5.001, 11.549, 2.024], [-6.251, 13.715, 2.026], [-7.501, 15.88, 2.01], [10.002, 7.218, 2.003], [8.752, 9.384, 2.009], [-2.5, 11.549, 2.008], [-3.75, 13.715, 2.013], [-5.001, 15.88, 2.008], [-6.251, 18.046, 2.002], [11.253, 9.384, 2.003], [0.0, 11.549, 2.001], [-1.25, 13.715, 2.002], [-2.5, 15.88, 2.002], [-3.75, 18.046, 2.0], [13.753, 9.384, 2.002], [2.501, 11.549, 2.007], [1.251, 13.715, 2.002], [0.0, 15.88, 2.0], [-1.25, 18.046, 2.002], [-2.5, 20.211, 2.007], [5.001, 11.549, 2.024], [3.751, 13.715, 2.015], [2.501, 15.88, 2.004], [1.25, 18.046, 2.004], [0.0, 20.211, 2.014], [6.251, 12.271, 2.028], [5.001, 14.436, 2.017], [3.751, 16.602, 2.005], [2.501, 18.768, 2.004], [-17.504, 10.106, 2.016], [8.752, 12.271, 2.015], [7.502, 14.437, 2.016], [6.252, 16.602, 2.006], [-13.752, 7.94, 2.002], [-15.003, 10.106, 2.006], [11.253, 12.271, 2.002], [10.002, 14.437, 2.005], [-10.002, 5.774, 2.002], [-11.252, 7.94, 2.0], [-12.502, 10.105, 2.001], [13.753, 12.271, 2.002], [-6.251, 3.609, 2.0], [-7.501, 5.774, 2.0], [-8.752, 7.94, 2.002], [-10.002, 10.105, 2.004], [16.254, 12.271, 2.015], [-3.75, 3.609, 2.006], [-5.001, 5.774, 2.001], [-6.251, 7.94, 2.006], [-7.501, 10.106, 2.015], [7.502, 11.549, 2.024], [6.252, 13.715, 2.026], [5.001, 15.88, 2.01], [3.751, 18.046, 2.003], [-16.253, 9.384, 2.009], [10.002, 11.549, 2.008], [8.752, 13.715, 2.013], [7.502, 15.88, 2.008], [6.252, 18.046, 2.002], [-13.753, 9.384, 2.003], [12.503, 11.549, 2.001], [11.253, 13.715, 2.002], [-8.752, 5.053, 2.002], [-10.002, 7.218, 2.0], [-11.252, 9.384, 2.002], [15.003, 11.549, 2.007], [-5.001, 2.887, 2.002], [-6.251, 5.053, 2.0], [-7.501, 7.218, 2.002], [-8.752, 9.384, 2.007], [17.504, 11.549, 2.024], [-2.5, 2.887, 2.015], [-3.75, 5.053, 2.004], [-5.001, 7.218, 2.004], [-6.251, 9.384, 2.014]], "held_atoms": [], "kicked_atoms": [0], "direction_of_the_kick": [-0.755, 0.129, 0.643], "moves_of_over_0.2_Å_by_the_end_of_the_trial_at_20.46_eV": {"B 0": [-3.72, 2.82, 3.52], "B 1": [-0.06, 0.07, 0.54], "B 5": [-0.03, 0.0, 0.28], "B 6": [0.02, 0.05, 0.53], "N 25": [0.07, -0.06, 0.39], "N 26": [-0.01, 0.36, 0.97], "N 31": [-0.02, 0.02, 0.36], "N 32": [-0.03, 0.03, 0.22], "B 74": [-0.01, -0.05, 0.34], "B 104": [-0.03, -0.02, 0.2], "B 120": [-0.02, 0.03, 0.43], "B 121": [-0.02, -0.02, 0.22], "N 145": [-0.28, -0.19, 0.81], "N 146": [-0.02, 0.01, 0.62]}}, "run_times": ["r²SCAN relaxation in VASP (150 atoms): 323 s on 32 vCPUs (AMD EPYC).", "single point in VASP (r²SCAN), 7 runs (149 to 150 atoms): 272 to 1,723 s each on 32 vCPUs (AMD EPYC, Intel Xeon).", "single points of a free atom or molecule in VASP, in several spin states (r²SCAN) (1 atoms): 25 s on 16 vCPUs (AMD EPYC).", "a leg of a r²SCAN trajectory in VASP, 18 runs (150 atoms): 1,269 to 13,017 s each on 32 vCPUs (AMD EPYC, Intel Xeon).", "single points in VASP (r²SCAN, r²SCAN+rVV10, PBEsol, RPBE), 2 runs (149 to 150 atoms): 238 to 1,633 s each on 32 vCPUs (AMD EPYC, Intel Xeon).", "single points of a free atom or molecule in VASP, in several spin states (r²SCAN, r²SCAN+rVV10, PBEsol, RPBE) (1 atoms): 45 s on 16 vCPUs (AMD EPYC).", "r²SCAN single point in VASP, with Bader's charges by critic2 (150 atoms): 300 s on 32 vCPUs (AMD EPYC).", "single points in VASP (r²SCAN, HSE06), 2 runs (149 to 150 atoms): 966 to 1,781 s each on 32 vCPUs (AMD EPYC, Intel Xeon).", "single points of a free atom or molecule in VASP, in several spin states (r²SCAN, HSE06) (1 atoms): 37 s on 16 vCPUs (AMD EPYC)."]}